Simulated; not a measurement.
{"formula": "NiRh4AuGa2", "space_group": "P4/mmm", "property": "magnetic ground state among collinear orders", "method": {"name": "r²SCAN", "program": "dft", "known_error": "On metals of V to Ni other than oxides and halides in our tests, it told rightly whether a magnet has a net moment or is an antiferromagnet in 82 of 96, made strong magnets' net moments 14% too large on average, and gave moments to 13 of 22 that have no magnetic order. Its competing phases and elements may have used any of our builds. Put on one zero, their energies agreed within 0.13 meV per atom in nine of ten, but about one magnetic run in fifty ended in another state."}, "notes": ["The moments are spins alone, and a site's is that within a sphere whose radius is about 0.4 of its atom's shortest bond.", "The values with spin–orbit coupling rest on a further run, with no atom moved and the spins started along c. All the others leave it out.", "Moments that are too large can reverse the polarisation's sign, as they do in iron.", "In our tests r²SCAN made most magnetic metals' net moments too large, a few by over half. A weak moment can be several times too large, and even a large one may not be real."], "caution": "Some of these results are doubtful; see the notes after them.", "structure": {"cell": {"a": 4.214, "c": 6.268}, "sites": [["Ni", "1a", 0, 0, 0], ["Rh", "4i", 0, 0.5, 0.2307], ["Au", "1d", 0.5, 0.5, 0.5], ["Ga", "1b", 0, 0, 0.5], ["Ga", "1c", 0.5, 0.5, 0]], "relaxed_in": "r²SCAN", "starting_structure": "a calculated one from the Open Quantum Materials Database"}, "values": {"magnetic_order": "ferromagnetic", "kind_of_order_is_decided_in_this_method": true, "net_moment_μB_per_formula_unit": 2.83, "magnetisation_T": 0.3, "site_moments_μB": {"Ni": 1.12, "Rh": 0.46, "Au": 0.06}, "spin_polarisation_at_fermi_level_percent": -63, "with_spin_orbit": {"sizes_of_spin_moments_μB": {"Ni": 1.1, "Rh": 0.45}, "net_spin_moment_μB_per_formula_unit": 2.74}, "without_it_on_the_same_k_points": {"sizes_of_spin_moments_μB": {"Ni": 1.11, "Rh": 0.45}, "net_spin_moment_μB_per_formula_unit": 2.74}, "list_of_orders": [{"order": "parallel spins", "energy_meV_per_magnetic_atom": 0}, {"order": "spins opposed in all of the Rh–Rh pairs at 3.38 Å, none of the Ni–Ni pairs at 4.21 Å and all at 6.27 Å", "energy_meV_per_magnetic_atom": 60}, {"order": "spins opposed in all of the Ni–Ni pairs at 4.21 Å and none at 6.27 Å (no moment on Rh)", "energy_meV_per_magnetic_atom": 106}]}, "ground_state": {"method": "r²SCAN", "program": "dft", "energy_above_hull_meV_per_atom": 102}, "notes_on_the_results": {"notes": ["By their coarse meshes of k-points, the list's energies can be several meV off.", "The polarisation is averaged over about 0.1 eV, and is negative since it favours the minority spin.", "This is the lowest state found from 13 collinear starts. The list's distances and energies, per Ni, are from rougher runs with fewer k-points, on the structure relaxed from parallel spins. With the two compared states relaxed and with the full k-points, the best other state lies 52 meV per Ni higher. The list leaves out further states, from +115 up."]}}